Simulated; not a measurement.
{"formula": "Ba(IO3)2·H2O", "space_group": "C2/c", "property": "the elastic constants, and the bulk, shear and Young's moduli", "method": {"name": "small strains, starting from the crystal as relaxed in BLYP", "program": "our DFT code", "run_in": "BLYP", "as_run": ["Our DFT code strained the relaxed crystal, in BLYP."], "in_general": "The cell is strained slightly along each independent direction, its atoms are relaxed, and the elastic constants are read from the stresses, in the ground state's own method and magnetic order. The moduli are Hill's means for a dense polycrystal at 0 K. They say how a perfect crystal gives at first, and nothing of when it yields or breaks. Our DFT code, VASP or ABINIT gives the forces and stresses, and our own scripts fit the constants to them. Outside our DFT code they also relax the atoms, and they correct VASP's stress for its cutoff."}, "notes": ["Our DFT code strained the relaxed crystal, in BLYP."], "caution": "Some of these results are doubtful; see the notes after them.", "values": {"bulk_modulus_in_GPa": null, "shear_modulus_in_GPa": null, "Young's_modulus_in_GPa": null}, "structure": {"cell": {"a": 14.092, "b": 8.432, "c": 9.199, "beta": 131.78}, "sites": [["Ba", "4e", 0, 0.151, 0.25], ["H", "8f", 0.0305, 0.242, 0.8604], ["I", "8f", 0.1834, 0.4773, 0.6937], ["O", "4e", 0, 0.8261, 0.25], ["O", "8f", 0.084, 0.3403, 0.0855], ["O", "8f", 0.1551, 0.059, 0.6367], ["O", "8f", 0.1766, 0.4117, 0.4956]], "relaxed_in": "BLYP", "starting_structure": "a measured one from the Crystallography Open Database"}, "notes_on_the_results": {"notes": ["Stiffness: a strain of about 1% moves atoms by up to 0.20 Å, too far for the stresses to be taken as linear in it, so there are no reliable elastic constants. The crystal is very soft along that motion, or unstable. Atoms of the site O1 move furthest, one of them roughly along [101], under the strain ε₅ = −1.5%, ε₆ = −1.5% (x along a and y in the plane of a and b).", "A linear fit to the stresses all the same gives, in GPa, C₁₁ = 17.6, C₁₂ = 9.9, C₁₃ = 15.0, C₂₂ = 34.9, C₂₃ = 21.5, C₃₃ = 67.4, C₄₄ = 13.5, C₅₅ = 7.3, C₆₆ = −8.6, C₁₅ = −1.1, C₂₅ = −2.0, C₃₅ = 1.9, C₄₆ = 3.7 (atoms relaxed under strains of about 1%, x along a and y in the plane of a and b). By those the crystal would be mechanically unstable. These numbers may be far off, and don't count as results."]}, "run_times": {"this_calculation": ["Our DFT code, BLYP relaxation in a fixed cell for the elastic constants, 8 runs (24 atoms, 48 k-points): from 10 s to 29 s (both of those: 7 steps) on 16 vCPUs, summing to 2.4 min."]}}